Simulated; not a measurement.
{"formula": "TiTaPd6", "space_group": "P4/mmm", "property": "magnetocrystalline anisotropy and orbital moments", "method": {"name": "r²SCAN with spin–orbit coupling, in the projected form, by second variation, summed by tetrahedra", "program": "dft", "known_error": "On 20 ferromagnetic metals in our tests, given their measured structures and orders, it had the measured easy direction for 16 and the anisotropy constant within a factor of two for 10, but another order can reverse its sign. r²SCAN has no unique form for spins that can tilt. On 60 random magnets with small cells, in the DFT code but with smearing, older PAW data and coarser k-meshes, the spin–orbit part in its multicollinear form, which we trust less, differed from the projected form's by a median of 21%, and had the other sign for 6. In the projected form, second variation came within 10% of self-consistent runs for 56 of the 58 of those that had both."}, "notes": ["With so heavy an element, second variation can be a third off a self-consistent result.", "The anisotropy is for 0 K, and includes the dipolar energy. We haven't tested the orbital moments against measurements.", "The remaining notes are on the crystal's structure and ground state.", "r²SCAN can give a metal moments that are too large, or that the real one lacks, and can choose the wrong order."], "caution": "The crystal's structure or ground state is in some doubt; see the notes after the results.", "structure": {"cell": {"a": 5.551, "c": 3.912}, "sites": [["Ti", "1a", 0, 0, 0], ["Ta", "1c", 0.5, 0.5, 0], ["Pd", "2f", 0, 0.5, 0], ["Pd", "4k", 0.2514, 0.2514, 0.5]], "relaxed_in": "r²SCAN", "starting_structure": "a calculated one from the Alexandria database"}, "values": {"anisotropy_constant_MJ_per_m3": 1.12, "anisotropy_energy_meV_per_magnetic_atom": 0.84, "easy_axis": "c", "direction_is_clear_of_the_k_point_error": true, "orbital_moments_μB": {"spins along c": {"Ti": 0.025}, "spins along a": {"Ti": 0.006}}}, "ground_state": {"method": "r²SCAN", "program": "dft", "energy_above_hull_meV_per_atom": 73, "magnetic_order": "antiferromagnetic", "kind_of_order_is_decided_in_this_method": false}, "notes_on_the_results": {"notes": ["In the calculated order, spins are parallel out to 3.91 Å, and opposed in all of the Ti–Ti pairs at 5.55 Å and in all at 6.79 Å. The real crystal's pattern can be another.", "Spin–orbit coupling is added to the collinear state by second variation. In r²SCAN the spin moments within atomic spheres are Ti ±0.76 μB.", "The easy axis is c. Spins at right angles to it, along a, cost 0.84 meV per magnetic atom more, so K = 1.12 MJ/m³, to within about 0.16 from the k-points and how they are summed.", "In meV per magnetic atom, the energy along a less that along c is made of +0.93 from spin–orbit coupling in second variation with smearing, −0.09 from removing the smearing and +0.00 from the dipolar fields between the atoms (without a sample's shape). Half the change in each element's spin–orbit energy is Ti −0.09, Ta +0.93, Pd +0.04. That splits what two elements cause together equally between them, and would add up to the first part if second order were exact.", "Orbital moments are means over a site's atoms, projected on orthogonalised (Löwdin) atomic orbitals, in second variation, and positive where parallel to the atom's spin.", "The dipolar part is summed over the spin density of the run without spin–orbit coupling. It leaves out each atom's field on itself, taking an atom to be all the points that lie nearest to it.", "In its projected form, r²SCAN sees the spin density only along the direction that is being tested, so a tilt of the spins away from that direction has no exchange field.", "By the DFT code's own check, the state without spin–orbit coupling may be unstable. No lower one was sought, and it could have another anisotropy.", "The finest k-mesh has 2,000 points. The directions' energies are summed on it by tetrahedra, which have no smearing but converge more slowly with the k-mesh. The density, the spin and orbital moments and the elements' shares have a Gaussian smearing of 0.1 eV. The PAW data and the cutoff, of 429 eV, are the defaults of the DFT code.", "The remaining notes are on the crystal's structure and ground state.", "The magnetic order is undecided, since the lowest states are too close to rank with confidence."]}, "run_times": {"this_property": ["r²SCAN single point (16 atoms, 250 k-points, spin-polarised): 33 s on 8 vCPUs (Intel Xeon).", "NumPy and SciPy, dipolar sum over the spin density: 10 s on 8 vCPUs (Intel Xeon).", "r²SCAN single point with force-theorem magnetic anisotropy, continued from the converged state (16 atoms, 250 k-points, 2,000-point k-mesh for the non-self-consistent bands, spin-polarised): 7.0 min on 8 vCPUs (Intel Xeon).", "Together these used 61 vCPU-minutes."]}}